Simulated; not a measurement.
{"formula": "C18H10N2O", "space_group": "P-1", "property": "orbital make-up of the electronic states", "method": {"name": "r²SCAN+rVV10, with Löwdin's projections of the states", "program": "our DFT code", "known_error": "In our tests on 61 crystals, our DFT code and VASP agreed within 0.05 eV on a centre and 1 point on a share nine times in ten, but another choice of orbitals often changes a share by 10 to 60% of itself, and typically moves a centre by 0.1 eV, or by 0.3 for an early metal's d and 0.7 for a metal's p."}, "notes": ["Our DFT code projects the states on free atoms' orbitals, made orthogonal by Löwdin's method, and our own script averages over energy, so counts and shares are approximate.", "A shell's centre is the mean energy of the middle 80% of its filled states, over all its element's atoms, and its marks are the means around their 10% and 90% points. Its count includes its share of the bonds, so a formally empty shell has one too.", "What a shell has below the lowest energy that is counted, as in the 2s bands of N, O and F, is left out, so its count can be short.", "Energies are from the valence-band top, and states are counted down to −12 eV. A shell may have gaps between its marks, so its centre is a mean and needn't be a level. Weight in a distant band can pull a mark far out, and the centre too.", "The shares of the highest filled and the lowest empty state are means over any states that are degenerate with them. Those within 0.3 eV can differ, since a flatter band nearby can outweigh that state.", "The rest of the states lies in shells that aren't named, such as most elements' outer s, or in no orbital, as between the atoms."], "caution": "The crystal's structure or ground state is in some doubt; see the notes after the results.", "values": {"filled_shells": {"C 2p": {"electrons_per_atom": 2.7, "centre_eV": -5.02, "lower_mark_eV": -9.5, "upper_mark_eV": -1.4}, "H 1s": {"electrons_per_atom": 0.7, "centre_eV": -5.93, "lower_mark_eV": -9.6, "upper_mark_eV": -3.3}, "O 2p": {"electrons_per_atom": 3.8, "centre_eV": -5.9, "lower_mark_eV": -8.9, "upper_mark_eV": -2.6}, "N 2p": {"electrons_per_atom": 3.5, "centre_eV": -3.54, "lower_mark_eV": -4.7, "upper_mark_eV": -1.8}}, "shares_within_0.3_eV_of_the_valence_band_top_percent": {"C 2p": 68, "N 2p": 25, "O 2p": 6, "the rest": 1}, "shares_within_0.3_eV_of_the_conduction_band_bottom_percent": {"C 2p": 80, "N 2p": 10, "O 2p": 7, "the rest": 3}, "shares_of_the_highest_filled_state_percent": {"C 2p": 70, "N 2p": 23, "O 2p": 6, "the rest": 1}, "shares_of_the_lowest_empty_state_percent": {"C 2p": 82, "N 2p": 9, "O 2p": 7, "the rest": 3}}, "structure": {"cell": {"a": 7.199, "b": 9.308, "c": 9.857, "alpha": 76.83, "beta": 74.96, "gamma": 85.72}, "sites": [["C", "2i", 0.0558, 0.3682, 0.2382], ["C", "2i", 0.0703, 0.5407, 0.6824], ["C", "2i", 0.0878, 0.3899, 0.7471], ["C", "2i", 0.1038, 0.2194, 0.2872], ["C", "2i", 0.1649, 0.4292, 0.0981], ["C", "2i", 0.1842, 0.5879, 0.5359], ["C", "2i", 0.2011, 0.7345, 0.4555], ["C", "2i", 0.1985, 0.2922, 0.6752], ["C", "2i", 0.2133, 0.0916, 0.8853], ["C", "2i", 0.2338, 0.1381, 0.7367], ["C", "2i", 0.2593, 0.9475, 0.9435], ["C", "2i", 0.2887, 0.479, 0.4672], ["C", "2i", 0.2995, 0.0372, 0.648], ["C", "2i", 0.3122, 0.7677, 0.3159], ["C", "2i", 0.3265, 0.8479, 0.8549], ["C", "2i", 0.3454, 0.8935, 0.7074], ["C", "2i", 0.3981, 0.5116, 0.3256], ["C", "2i", 0.4085, 0.6561, 0.2498], ["H", "2i", 0.0102, 0.3491, 0.8574], ["H", "2i", 0.128, 0.8241, 0.502], ["H", "2i", 0.1662, 0.1688, 0.9552], ["H", "2i", 0.2426, 0.9134, 0.0586], ["H", "2i", 0.3244, 0.8823, 0.2599], ["H", "2i", 0.3117, 0.071, 0.5334], ["H", "2i", 0.3622, 0.7351, 0.9007], ["H", "2i", 0.3964, 0.8164, 0.6377], ["H", "2i", 0.4748, 0.4239, 0.2771], ["H", "2i", 0.4951, 0.6812, 0.1399], ["O", "2i", 0.2911, 0.3342, 0.5352], ["N", "2i", 0.1531, 0.0976, 0.3204], ["N", "2i", 0.2575, 0.4783, 0.9836]], "relaxed_in": "r²SCAN+rVV10", "starting_structure": "a measured one from the Crystallography Open Database"}, "ground_state": {"method": "r²SCAN+rVV10", "program": "our DFT code", "energy_above_hull_meV_per_atom": 280, "magnetic_order": "none"}, "notes_on_the_results": {"notes": ["The remaining notes are on the crystal's structure and ground state.", "Its volume ends 7% smaller than in the measured structure from which it began. The calculation leaves out thermal and zero-point expansion.", "In our tests on crystals of molecules, so narrow a gap in r²SCAN+rVV10 was typically 25 to 40% narrower than HSE06's, which may itself be too narrow."]}, "run_times": {"this_property": ["Our DFT code, r²SCAN+rVV10 single point with density of states (62 atoms, 36 k-points, 288-point k-mesh for the density of states): 3.8 min on 16 vCPUs (Intel Xeon)."]}}